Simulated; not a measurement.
{"formula": "MgFeP2O7", "space_group": "P-1", "property": "magnetic ordering temperature, exchange couplings and magnons", "method": {"name": "r²SCAN+U (U = 2.5 eV on Fe) fit to collinear orders' energies, with a classical Monte Carlo", "program": "The DFT code and UppASD 6.0.2", "known_error": "On oxides and fluorides with a U it was mostly too low, and came within a quarter of the measured ordering temperature for 7 of 9 in our first test but only 1 of 11 in a second, where it gave 0.1 to 2 times the measured one, and it was far too high for a ferromagnetic iodide."}, "notes": ["These values belong to the calculated collinear order, which may well not be the real one, and another order would have others.", "The couplings are from the energies of collinear orders, with the relaxed crystal held. 23 runs were made, in cells of up to 44 atoms. The k-meshes have 20 to 48 points.", "The model leaves out anisotropy, which can hold a collinear order against a small gain.", "The Curie–Weiss temperature is much rougher than an ordering temperature, and can have the wrong sign where couplings compete.", "A coupling's neighbours are the number of such pairs that an atom of its first site has, on average.", "With the same couplings, quantum spins S would have mean-field and Curie–Weiss temperatures (S + 1)/S times as large as these classical ones.", "With a U the couplings and magnons may still be too strong. Classical spins order too low, which can hide that in the temperature.", "The remaining notes are on the crystal's structure and ground state.", "In our tests on oxides, the gap in r²SCAN with a U missed measured ones by 0.5 eV on average, and was about as often too wide as too narrow.", "r²SCAN+U can choose the wrong magnetic order, or give one to a crystal that really has none."], "caution": "Some of these results are doubtful; see the notes after them.", "values": {"neel_temperature_K": 2.5, "mean_field_temperature_K": 9.4, "curie_weiss_temperature_K": -12, "model_keeps_the_order": false, "magnon_bandwidth_meV": null, "mean_spins_with_what_they_induce_μB": {"Fe": 4.0}, "chief_couplings": [{"pair": "Fe–Fe", "distance_Å": 4.08, "neighbours": 1, "spins": "parallel", "J_meV": 0.11}, {"pair": "Fe–Fe", "distance_Å": 5.07, "neighbours": 1, "spins": "parallel", "J_meV": -0.43}, {"pair": "Fe–Fe", "distance_Å": 5.14, "neighbours": 1, "spins": "parallel", "J_meV": -0.04}, {"pair": "Fe–Fe", "distance_Å": 5.17, "neighbours": 1, "spins": "opposed", "J_meV": -1.37}, {"pair": "Fe–Fe", "distance_Å": 5.49, "neighbours": 2, "spins": "opposed", "J_meV": -0.01}, {"pair": "Fe–Fe", "distance_Å": 5.61, "neighbours": 1, "spins": "opposed", "J_meV": -0.06}, {"pair": "Fe–Fe", "distance_Å": 6.36, "neighbours": 2, "spins": "opposed", "J_meV": -0.68}, {"pair": "Fe–Fe", "distance_Å": 6.58, "neighbours": 1, "spins": "parallel", "J_meV": 0.0}, {"pair": "Fe–Fe", "distance_Å": 7.03, "neighbours": 2, "spins": "parallel", "J_meV": 0.0}, {"pair": "Fe–Fe", "distance_Å": 7.34, "neighbours": 2, "spins": "parallel", "J_meV": 0.0}, {"pair": "Fe–Fe", "distance_Å": 7.72, "neighbours": 1, "spins": "opposed", "J_meV": 0.0}]}, "structure": {"cell": {"a": 5.495, "b": 6.365, "c": 7.343, "alpha": 82.12, "beta": 86.42, "gamma": 72.25}, "sites": [["Mg", "2i", 0.1707, 0.3442, 0.3487], ["Fe", "2i", 0.2384, 0.8435, 0.8028], ["P", "2i", 0.2763, 0.8016, 0.3879], ["P", "2i", 0.3067, 0.3182, 0.908], ["O", "2i", 0.1092, 0.649, 0.4314], ["O", "2i", 0.1245, 0.0422, 0.3309], ["O", "2i", 0.1406, 0.549, 0.8294], ["O", "2i", 0.1918, 0.1356, 0.8887], ["O", "2i", 0.3892, 0.3145, 0.1029], ["O", "2i", 0.4319, 0.7201, 0.2084], ["O", "2i", 0.4577, 0.7785, 0.544]], "relaxed_in": "r²SCAN+U (U = 2.5 eV on Fe)", "starting_structure": "a calculated one from the Materials Project"}, "ground_state": {"method": "r²SCAN+U", "program": "dft", "energy_above_hull_meV_per_atom": 0, "magnetic_order": "antiferromagnetic"}, "notes_on_the_results": {"notes": ["They are fitted to E = −Σ J e·e over pairs of unit vectors, so a positive J favours parallel spins. There are 12 couplings, out to 7.7 Å, which take in those of longer bonds. Of the couplings, 1 is too small to tell from none, and taken as none. The fit misses the energies by 0.00 meV per spin, where those energies span 2.9 meV per spin.", "All of one atom's couplings add up to: Fe +2.44 meV. In such a sum each counts as positive where it favours this order. In the model, parallel spins lie 2.8 meV per spin above this order, with the structure held.", "Cooled in UppASD, the model ends in a spiral or canted state, under 0.01 meV per spin below this order. That gain is 0.1% of the cooled state's energy. In that state the Fe–Fe pairs at 5.14 Å that are parallel in this order have a mean cosine of +0.51, and the Fe–Fe pairs at 5.61 Å that are opposed in this order have a mean cosine of −0.80.", "In a classical Monte Carlo (UppASD) the cooled state orders at 2.5 K, against 9.4 K in mean field. That state isn't the collinear order that was calculated, but is nearly level with it and has no net moment either, so its temperatures are taken for the crystal's."]}, "run_times": {"this_property": ["r²SCAN+U single point, 23 runs (spin-polarised): from 10 s (22 atoms, 48 k-points) to 32 s (44 atoms, 36 k-points) on 16 vCPUs (AMD EPYC), summing to 8.0 min.", "UppASD, classical Heisenberg Monte Carlo temperature scan with the model's ground state and spin waves (4 spins and 30 couplings per cell, supercells of some thousands of spins): 2.5 min on 16 vCPUs (AMD EPYC).", "Together these used 2.8 vCPU-hours."]}}